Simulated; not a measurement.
{"formula": "C11H11Cl2N3O3", "space_group": "P-1", "property": "spin–orbit splittings at the band edges", "method": {"name": "r²SCAN with spin–orbit coupling", "program": "dft", "known_error": "In our tests on 11 semiconductors with no atom heavier than tellurium, r²SCAN's split-off energies were typically 5% under the measured ones (in Carrier and Wei, arXiv:cond-mat/0403409), while its gaps are usually too narrow, and its spin splittings have had only one test against measurement (Sakano et al., arXiv:1205.3005)."}, "notes": ["The bands, and so the gap, were made self-consistent with spin–orbit coupling, with no atom moved.", "The crystal has an inversion, which with time reversal keeps every level twofold, so no band's spins are split.", "Coordinates of k are in the reciprocal axes of the conventional cell.", "The remaining notes are on the crystal's structure and ground state.", "In a crystal of molecules, the gap in r²SCAN+rVV10 was typically 35 to 45% narrower than by G₀W₀ in our tests."], "values": {"r²SCAN_gap_without_the_coupling_eV": 2.79, "r²SCAN_gap_with_the_coupling_eV": 2.78, "valence_top_at": "near k = (0.02, −0.1, 0.19)", "conduction_bottom_at": "zone-boundary point k = (0.5, 0, −0.5)", "valence_spin_splitting_meV": 0, "valence_spin_splitting_coefficient_α_eV_Å": 0, "conduction_spin_splitting_meV": 0, "conduction_spin_splitting_coefficient_α_eV_Å": 0}, "structure": {"cell": {"a": 6.007, "b": 8.072, "c": 13.551, "alpha": 109.89, "beta": 98.4, "gamma": 93.55}, "sites": [["C", "2i", 0.0102, 0.2101, 0.1141], ["C", "2i", 0.109, 0.2836, 0.0489], ["C", "2i", 0.1331, 0.2368, 0.2156], ["C", "2i", 0.1729, 0.9288, 0.7451], ["C", "2i", 0.1784, 0.6536, 0.4612], ["C", "2i", 0.242, 0.8018, 0.334], ["C", "2i", 0.3032, 0.9592, 0.8558], ["C", "2i", 0.3218, 0.38, 0.0822], ["C", "2i", 0.347, 0.3351, 0.2513], ["C", "2i", 0.437, 0.4057, 0.1839], ["C", "2i", 0.4437, 0.2145, 0.5364], ["H", "2i", 0.0894, 0.5368, 0.3957], ["H", "2i", 0.1303, 0.1877, 0.3554], ["H", "2i", 0.0534, 0.7389, 0.4944], ["H", "2i", 0.1033, 0.881, 0.3553], ["H", "2i", 0.1737, 0.6832, 0.2643], ["H", "2i", 0.2713, 0.6118, 0.522], ["H", "2i", 0.2977, 0.9035, 0.9906], ["H", "2i", 0.3483, 0.1384, 0.5733], ["H", "2i", 0.3735, 0.8777, 0.3139], ["H", "2i", 0.3925, 0.4356, 0.03], ["H", "2i", 0.4364, 0.3543, 0.3305], ["O", "2i", 0.2526, -0.0117, 0.6844], ["O", "2i", 0.352, 0.261, 0.4635], ["O", "2i", 0.49, 0.0473, 0.8869], ["N", "2i", 0.0351, 0.1672, 0.2812], ["N", "2i", 0.2029, 0.8847, 0.9168], ["N", "2i", 0.3357, 0.7488, 0.4219], ["Cl", "2i", 0.0405, 0.7424, 0.0751], ["Cl", "2i", 0.3011, 0.4662, 0.7725]], "relaxed_in": "r²SCAN+rVV10", "starting_structure": "a measured one from the Crystallography Open Database"}, "ground_state": {"method": "r²SCAN+rVV10", "program": "dft", "energy_above_hull_meV_per_atom": 257, "magnetic_order": "none"}, "notes_on_the_results": {"notes": ["Without the coupling, neither edge is a threefold level that lies clear of the other bands, so no split-off energy is given.", "The remaining notes are on the crystal's structure and ground state.", "Its volume ends 8% smaller than in the measured structure from which it began. The calculation leaves out thermal and zero-point expansion."]}, "run_times": {"this_property": ["r²SCAN single point, 2 runs (60 atoms): 8 s (20 k-points) and 24 s (84 k-points) on 16 vCPUs (AMD EPYC).", "r²SCAN single point with band energies, 3 runs (60 atoms, 20 k-points): from 13 s (bands at 15 k-points) to 38 s (bands at 110 k-points) on 16 vCPUs (AMD EPYC), summing to 65 s.", "r²SCAN+SOC single point with band energies (60 atoms, 20 k-points, with a search for the band edges over many further k-points): 27 s on 16 vCPUs (AMD EPYC).", "Together these used 33 vCPU-minutes."]}}